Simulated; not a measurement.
{"formula": "Li2SnGeBr6", "space_group": "R3", "property": "band gap", "method": {"name": "HSE06, without phonons or spin–orbit coupling, but for the values that name the coupling", "program": "dft", "known_error": "In our tests on 31 oxides and halides of Zn, Cd, Ga, In, Ge, Sn or Sb, HSE06's gap was nearly always narrower than the measured one, by 0.55 eV on average."}, "notes": ["HSE06's band edges were sought on its k-mesh, at points where the ground state's bands lie at or near their edges, and where its own levels pointed to a narrower gap. So a place that symmetry doesn't fix is usually taken from those bands, and is only rough.", "The change that spin–orbit coupling makes to the gap is from HSE06 made self-consistent with it.", "If this is a halide perovskite, its gap with the coupling is far too narrow: in our tests by 0.5 eV with germanium, and in static cubic cells by 1.1 to 2.1 with tin and 1.5 with lead.", "Coordinates of k are in the reciprocal axes of the conventional cell."], "values": {"band_gap_eV": 3.64, "gap_type": "indirect", "valence_top_at": "Γ", "conduction_bottom_at": "near k = (0.32, −0.3, 0.49)", "least_direct_gap_eV": 3.75, "least_direct_gap_at": "Γ", "band_gap_with_spin_orbit_eV": 3.55, "least_direct_gap_with_spin_orbit_eV": 3.59}, "structure": {"cell": {"a": 7.148, "c": 19.226}, "sites": [["Li", "3a", 0, 0, 0], ["Li", "3a", 0, 0, 0.4879], ["Sn", "3a", 0, 0, 0.1811], ["Ge", "3a", 0, 0, 0.669], ["Br", "9b", 0.0108, 0.3885, 0.7563], ["Br", "9b", 0.0116, 0.599, 0.2569]], "relaxed_in": "r²SCAN+rVV10", "starting_structure": "a calculated one from the Alexandria database"}, "ground_state": {"method": "r²SCAN+rVV10", "program": "dft", "energy_above_hull_meV_per_atom": 24, "band_gap_eV": 3.15, "band_gap_with_spin_orbit_eV": 3.07, "magnetic_order": "none"}, "run_times": {"this_property": ["HSE06 single point with band energies, 2 runs (10 atoms): 10 s (16 k-points, bands at 1 k-point) and 20 s (25 k-points, bands at 4 k-points) on 16 vCPUs (Intel Xeon).", "HSE06+SOC single point with band energies (10 atoms, 16 k-points, bands at 1 k-point): 60 s on 16 vCPUs (Intel Xeon).", "Together these used 24 vCPU-minutes."]}}